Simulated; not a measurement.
{"formula": "Co2Ge", "space_group": "Pnma", "property": "plasma frequency and Fermi velocity", "method": {"name": "r²SCAN", "program": "The DFT code and BoltzTraP2 26.3.1", "known_error": "In our tests on 28 metals, its plasma frequencies missed the measured ones by 13% in the median and were mostly too high, most of all in the magnets Fe and FeSn, at 1.7 and 2.6 times the measured."}, "notes": ["BoltzTraP2 interpolated the bands from 630 irreducible k-points. The sums over the Fermi surface are at 300 K, without spin–orbit coupling. The plasma frequency is Drude's, unscreened. All electrons are taken to have one mean free path λ, which isn't calculated. Correlations that make electrons heavier are left out.", "These are the figures of the magnetic order that is given, and can change much with that order.", "The remaining notes are on the crystal's structure and ground state.", "r²SCAN puts the magnetic metals Cr, Fe and Co too low in energy beside many of their compounds, so one that has been made can seem unstable, most of all where that element is among its competing phases.", "r²SCAN can give a metal moments that are too large, or that the real one lacks, and can choose the wrong order."], "values": {"plasma_frequency_eV": 3.25, "rms_fermi_velocity_1e5_m_per_s": 2.84, "resistivity_times_mean_free_path_1e-16_ohm_m2": 15.7, "lowest_plasma_frequency_eV": 2.81, "highest_plasma_frequency_eV": 3.74, "resistivity_times_mean_free_path_along_best_axis_1e-16_ohm_m2": 11.7, "resistivity_times_mean_free_path_along_worst_axis_1e-16_ohm_m2": 21.5, "spin_polarisation_of_current_percent": 42}, "structure": {"cell": {"a": 4.988, "b": 3.819, "c": 7.144}, "sites": [["Co", "4c", 0.0365, 0.25, 0.2236], ["Co", "4c", 0.1743, 0.25, 0.5624], ["Ge", "4c", 0.2033, 0.25, 0.8954]], "relaxed_in": "r²SCAN", "starting_structure": "a calculated one from the Materials Project"}, "ground_state": {"method": "r²SCAN", "program": "dft", "energy_above_hull_meV_per_atom": 81, "magnetic_order": "ferromagnetic"}, "notes_on_the_results": {"notes": ["The plasma frequency is 3.74 eV along b, 3.15 along a and 2.81 along c, with a root mean square of 3.25.", "The resistivity times λ is 11.7 × 10⁻¹⁶ Ω m² along b, 16.7 along a and 21.5 along c, with a harmonic mean of 15.7.", "The mean plasma frequency is 2.75 eV for the majority spin and 1.75 eV for the minority spin, which add in squares. In these sums the two spins have 0.16 and 0.41 states per eV and atom, with root-mean-square velocities of 4.58 and 1.79 × 10⁵ m/s. With one relaxation time, the current's spin polarisation is 42%, in favour of the majority spin."]}, "run_times": {"this_property": ["r²SCAN single point with band energies, 6 runs (12 atoms, 640 k-points, spin-polarised): from 84 s (bands at 315 k-points) to 2.0 min (bands at 320 k-points) on 16 vCPUs, summing to 9.8 min.", "BoltzTraP2, band interpolation and Boltzmann transport, 3 runs (12 atoms, 19 bands): from 9 s (105 irreducible k-points) to 16 s (630 irreducible k-points) on 4 vCPUs (AMD EPYC), summing to 36 s.", "Together these used 2.6 vCPU-hours."]}}